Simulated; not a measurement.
{"formula": "Zr2AlGe3", "space_group": "Amm2", "property": "electric field gradients and quadrupole couplings", "method": {"name": "r²SCAN", "program": "dft", "known_error": "In our tests on 74 crystals, 83 quadrupole couplings of various elements lay typically 10% from the measured ones, and within 25% four times in five, though small ones can be far off."}, "notes": ["The gradients are for atoms at rest. Vzz is the tensor's principal value of largest size. A coupling is the size of eQVzz/h, for the isotope's tabulated quadrupole moment Q (Stone, IAEA, INDC(NDS)-0833, 2021). A site's number counts its element's sites in the structure's order."], "caution": "Some of these results are doubtful; see the notes after them.", "values": {"sites": {"Zr1": {"Vzz_1e21_V_per_m2": -0.49, "asymmetry": 0.8, "isotope": "91Zr", "quadrupole_coupling_size_MHz": 2.1, "highest_NQR_line_MHz": 0.575}, "Zr2": {"Vzz_1e21_V_per_m2": -2.28, "asymmetry": 0.04, "isotope": "91Zr", "quadrupole_coupling_size_MHz": 9.69, "highest_NQR_line_MHz": 2.91}, "Al": {"Vzz_1e21_V_per_m2": -1.99, "asymmetry": 0.01, "Vzz_axis": "along c", "isotope": "27Al", "quadrupole_coupling_size_MHz": 7.06, "highest_NQR_line_MHz": 2.12}, "Ge1": {"Vzz_1e21_V_per_m2": 14.7, "asymmetry": 0.44, "isotope": "73Ge", "quadrupole_coupling_size_MHz": 69.5, "highest_NQR_line_MHz": 11.4}, "Ge2": {"Vzz_1e21_V_per_m2": 16.2, "asymmetry": 0.48, "isotope": "73Ge", "quadrupole_coupling_size_MHz": 77.0, "highest_NQR_line_MHz": 12.6}, "Ge3": {"Vzz_1e21_V_per_m2": -2.99, "asymmetry": 0.16, "isotope": "73Ge", "quadrupole_coupling_size_MHz": 14.1, "highest_NQR_line_MHz": 2.35}}}, "structure": {"cell": {"a": 3.789, "b": 3.832, "c": 14.994}, "sites": [["Zr", "2a", 0, 0, 0], ["Zr", "2b", 0.5, 0, 0.2008], ["Al", "2a", 0, 0, 0.3502], ["Ge", "2a", 0, 0, 0.6627], ["Ge", "2b", 0.5, 0, 0.5372], ["Ge", "2b", 0.5, 0, 0.8509]], "relaxed_in": "r²SCAN", "starting_structure": "a guess, made by putting other elements into another crystal's structure, and relaxing or resizing it with learned potentials"}, "ground_state": {"method": "r²SCAN", "program": "dft", "energy_above_hull_meV_per_atom": 1, "magnetic_order": "none"}, "notes_on_the_results": {"notes": ["By Löwdin's projections, Al's p orbital along the axis of Vzz holds 0.82 electrons, and the two across it 0.63 each on average. These counts move charge from anions to cations, so they compare only between sites with like neighbours, and to about 0.03 electron. In our tests an imbalance of under 0.2 electron followed the gradient poorly.", "At Zr1, Zr2, Ge1, Ge2 and Ge3, a coarser mesh of k-points may change the gradient by up to a quarter, or by 0.04 × 10²¹ V/m² where it is small.", "Where the asymmetry is near 1, Vzz's sign and axis say little."]}, "run_times": {"this_property": ["r²SCAN single point with electric field gradients (6 atoms, 3,528 k-points): 21 s on 16 vCPUs (AMD EPYC).", "r²SCAN single point with electric field gradients (6 atoms, 1,728 k-points): 48 s on 4 vCPUs (AMD EPYC).", "r²SCAN single point (6 atoms, 800 k-points): 34 s on 4 vCPUs (AMD EPYC).", "Together these used 11 vCPU-minutes."]}}